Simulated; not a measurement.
{"formula": "K4Mg3H10", "space_group": "I4/mmm", "property": "electric field gradients and quadrupole couplings", "method": {"name": "r²SCAN", "program": "dft", "known_error": "In our tests on 74 crystals, 83 quadrupole couplings of various elements lay typically 10% from the measured ones, and within 25% four times in five, though small ones can be far off."}, "notes": ["The gradients are for atoms at rest. Vzz is the tensor's principal value of largest size. A coupling is the size of eQVzz/h, for the isotope's tabulated quadrupole moment Q (Stone, IAEA, INDC(NDS)-0833, 2021). A site's number counts its element's sites in the structure's order.", "Our tests had no ²H.", "The remaining notes are on the crystal's structure and ground state.", "The gap in r²SCAN is typically 20 to 30% too narrow, by our tests."], "values": {"sites": {"K1": {"Vzz_1e21_V_per_m2": 0.016, "asymmetry": 0.0, "isotope": "39K", "quadrupole_coupling_size_MHz": 0.023, "highest_NQR_line_MHz": 0.012}, "K2": {"Vzz_1e21_V_per_m2": 0.044, "asymmetry": 0.0, "isotope": "39K", "quadrupole_coupling_size_MHz": 0.064, "highest_NQR_line_MHz": 0.032}, "Mg1": {"Vzz_1e21_V_per_m2": -0.055, "asymmetry": 0.0, "Vzz_axis": "along c (towards a neighbouring H)", "isotope": "25Mg", "quadrupole_coupling_size_MHz": 0.263, "highest_NQR_line_MHz": 0.079}, "Mg2": {"Vzz_1e21_V_per_m2": -0.29, "asymmetry": 0.0, "Vzz_axis": "along c (towards a neighbouring H)", "isotope": "25Mg", "quadrupole_coupling_size_MHz": 1.4, "highest_NQR_line_MHz": 0.42}, "H1": {"Vzz_1e21_V_per_m2": 0.52, "asymmetry": 0.0, "isotope": "2H", "quadrupole_coupling_size_MHz": 0.036, "highest_NQR_line_MHz": 0.027}, "H2": {"Vzz_1e21_V_per_m2": 0.52, "asymmetry": 0.0, "isotope": "2H", "quadrupole_coupling_size_MHz": 0.036, "highest_NQR_line_MHz": 0.027}, "H3": {"Vzz_1e21_V_per_m2": 0.25, "asymmetry": 0.0, "isotope": "2H", "quadrupole_coupling_size_MHz": 0.018, "highest_NQR_line_MHz": 0.013}, "H4": {"Vzz_1e21_V_per_m2": 0.51, "asymmetry": 0.01, "isotope": "2H", "quadrupole_coupling_size_MHz": 0.035, "highest_NQR_line_MHz": 0.027}}}, "structure": {"cell": {"a": 3.999, "c": 29.49}, "sites": [["K", "4e", 0, 0, 0.2987], ["K", "4e", 0, 0, 0.4326], ["Mg", "2a", 0, 0, 0], ["Mg", "4e", 0, 0, 0.1356], ["H", "4c", 0, 0.5, 0], ["H", "4e", 0, 0, 0.0677], ["H", "4e", 0, 0, 0.2032], ["H", "8g", 0, 0.5, 0.1352]], "relaxed_in": "r²SCAN", "starting_structure": "a calculated one from the Alexandria database"}, "ground_state": {"method": "r²SCAN", "program": "dft", "energy_above_hull_meV_per_atom": 0, "magnetic_order": "none"}, "run_times": {"this_property": ["r²SCAN single point with electric field gradients (17 atoms, 200 k-points): 8 s on 4 vCPUs (AMD EPYC)."]}}